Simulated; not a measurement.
{"subject": "Diffusion of one Hf adatom on bare cubic TaN(100), distorted", "series": ["Adatoms on bare cubic TaN(100), distorted, in which the adatom changes", "Hf adatoms on bare faces of compounds and semiconductors, in which the substrate changes"], "substrate": "The cell has Ta₄₈N₄₈ and one adatom, in 12.41 × 12.41 Å at 90°, and is 20.4 Å high. The slab was cut from the bulk crystal, with 3 atomic layers. The lowest is held at the bulk's places. The best arrangements from annealing with the learned potential PET-MAD-S were at most 0.01 eV lower in DFT. Its lattice constants are r²SCAN+rVV10's. Real cubic TaN has vacancies. This perfect, thin slab distorts, which in r²SCAN+rVV10 lifts one top N in four and lowers the energy by about 0.17 eV for each top Ta. That pattern is this cell's, not a measured one, and another functional or an adsorbate can change it. The clean slab was relaxed in each semilocal method, also from one random shake, which found nothing lower by over 0.02 eV.", "method": {"rev-vdW-DF2": "Plane-wave PAW in the DFT code, with a cutoff of 510 eV (the middle of a smooth one), 3 × 3 k-points centred on Γ, Gaussian smearing of 0.15 eV extrapolated to zero, and a dipole correction. Sites and saddles were run without spin, unless a test of each found a lower magnetic state. Each site and saddle is converged to 0.03 eV/Å on DFT's own forces, and each saddle's DFT curvature along its path is negative or nearly zero, unless a doubt says otherwise. Forces had an SCF tolerance of 1e-6 eV an atom, which is looser than the default. Each energy had the default, and the program's search for lower electronic states. In a magnetic slab that search keeps the order of the slab's moments.", "r²SCAN+rVV10": "Converged in the same way in the same cell, with a cutoff of 510 eV. rev-vdW-DF2's points didn't give its barriers, so it had a search of its own, from those paths.", "RPBE": "Converged in the same way in the same cell, with a cutoff of 510 eV. rev-vdW-DF2's points didn't give its barriers, so it had a search of its own, from those paths.", "search": "The learned potential PET-MAD-S v1.6.0 and then PET-OMat-S v1.0.0, corrected to this case's 308 rev-vdW-DF2 points, proposed the structures. From 21 unlike places it found 21 sites and traced 46 paths between sites. Exchange with the surface's atoms isn't covered. Every energy here is DFT's, but which sites a saddle joins, and the stability of each point in other directions, rest on that corrected potential.", "left_out": "The energies have no zero-point or thermal part, and no spin–orbit coupling. The cell is neutral, and the surface has no defects but those named."}, "known_errors": ["Against 87 measured barriers on flat faces, mostly of metals, r²SCAN+rVV10's median error is 26% (0.08 eV), more often too high than too low, which misses our mark of 20%. Between cases that share an adatom or a substrate and differ by over 0.1 eV, it has the right order in 169 of 186 pairs, with a mean error of 47% of the mean difference. The measurements have errors too, and those of different laboratories sometimes differ severalfold. Only 9 of them aren't on metals (Ge(001), Si(001), TiO2(110), graphene), and there the median error is 31% (0.09 eV), or 26% in PBEsol.", "Against 26 measured adsorption energies of metal atoms, nearly all on metals, r²SCAN+rVV10's median error is 26% (0.53 eV; always guessing the measured median gives 15%), and it binds too strongly in 21. That misses our mark of 10%.", "A harder search from other starts, begun on another potential, was made for 19 random cases of this sort (4 slower ones, on the less symmetric faces above all, had not ended, and may do worse). It changed 1 of 18 barriers by over 0.03 eV (+0.12 eV), and 3 more had a value in only one of the searches. Rearranged structures are only met by chance, and it met one over 0.1 eV below the usual search's lowest in 4 of those cases. In one its lowest site was 0.1 eV (3%) lower.", "Thicker or wider slabs of this sort weren't tried with an adatom."], "meanings": "An adsorption energy is from the clean slab and the free atom, and is negative where the atom binds. A barrier for hopping is the highest saddle on the lowest route that was found from the adatom's lowest site to a copy of it, less that site's energy. A structure counts as rearranged, and not as a site, if an atom of the slab has left its place, or if the adatom lies over 2 Å below where it would touch the slab from above (by covalent radii).", "doubts": ["Some of these results are doubtful; see the notes after them."], "energies_eV": {"barrier for hopping, in any other direction": {"rev-vdW-DF2": 0.585}, "adsorption energy": {"rev-vdW-DF2": -4.813}, "adsorption energy in the rearranged structure": {"rev-vdW-DF2": -5.317}}, "not_found": ["r²SCAN+rVV10 has no barrier for hopping in any other direction, as its search ended at its limit of paths or time with no route for that.", "RPBE has no barrier for hopping in any other direction, as its search was stopped before it had converged both the site and the saddle.", "The barrier for hopping in the easiest direction isn't given in r²SCAN+rVV10 and RPBE, as atoms of this thin slab's middle layer have come off the held one.", "The adsorption energy isn't given in r²SCAN+rVV10 and RPBE, as atoms of this thin slab's middle layer have come off the held one."], "routes_in_rev-vdW-DF2": {"barrier for hopping, in the easiest direction": "On the corrected potential the route has 22 moves, of 1.5, 0.3, 1.2, 0.9, 1.0, 0.6, 0.2, 0.2, 0.7, 1.2, 0.3, 0.3, 1.2, 0.7, 0.2, 0.2, 0.6, 0.9, 0.9, 1.2, 0.3 and 1.5 Å, and advances by (0.0, -6.2) Å. A move of under 0.3 Å is the surface's own rearrangement, such as a dimer's flip.", "barrier for hopping, in any other direction": "On the corrected potential the route has 15 moves, of 1.5, 0.3, 1.2, 0.9, 0.9, 1.2, 0.3, 1.6, 3.4, 0.2, 0.2, 0.7, 1.2, 0.3 and 1.6 Å, and advances by (-12.4, 0.0) Å. A move of under 0.3 Å is the surface's own rearrangement, such as a dimer's flip."}, "sites_and_saddles_in_rev-vdW-DF2": {"lowest site": {"nearest_neighbours_A": "1 N at 1.98, 1 Ta at 3.01, 1 Ta at 3.02, 2 Ta at 3.10", "height_over_the_clean_slab's_outermost_atom_A": 1.52, "most_displaced_atom_of_the_slab": "N, by 0.20 Å", "adatom's_Bader_charge_e": 0.68, "adatom's_Hirshfeld_moment_muB": 0.0, "change_in_the_work_function_eV": -0.24, "atoms_around_the_adatom_A": "Hf 0.00 0.00 0.00; N 0.06 0.00 -1.98; Ta -1.62 -1.65 -1.94; Ta -1.62 1.65 -1.94; Ta 1.74 -1.68 -1.94; Ta 1.74 1.68 -1.94; N -3.11 0.00 -1.71; N 3.15 0.00 -1.71; N 0.05 -3.14 -1.82; N 0.05 3.14 -1.82; Ta -0.10 0.00 -4.08"}, "saddle of the hop in the easiest direction": {"nearest_neighbours_A": "1 N at 2.00, 1 Ta at 2.78, 1 Ta at 2.80", "height_over_the_clean_slab's_outermost_atom_A": 1.76, "most_displaced_atom_of_the_slab": "N, by 0.21 Å", "adatom's_Bader_charge_e": 0.7, "adatom's_Hirshfeld_moment_muB": 0.0, "change_in_the_work_function_eV": -0.25, "adatom's_rough_share_of_the_motion_along_the_path": 0.28, "atoms_around_the_adatom_A": "Hf 0.00 0.00 0.00; N 0.02 -1.01 -1.72; Ta -1.60 0.70 -2.17; Ta 1.58 0.76 -2.18; N -0.04 2.27 -1.89; Ta -1.51 -2.51 -2.25; Ta 1.49 -2.56 -2.25; N 3.10 -0.90 -2.10; N -3.12 -0.90 -2.08"}, "saddle of the hop in another direction": {"energy_over_the_lowest_site_eV": 0.585, "nearest_neighbours_A": "1 N at 2.05, 1 N at 2.48, 2 Ta at 2.74", "height_over_the_clean_slab's_outermost_atom_A": 1.55, "most_displaced_atom_of_the_slab": "N, by 0.34 Å", "adatom's_Bader_charge_e": 0.83, "adatom's_Hirshfeld_moment_muB": 0.0, "change_in_the_work_function_eV": -0.18, "adatom's_rough_share_of_the_motion_along_the_path": 0.66, "atoms_around_the_adatom_A": "Hf 0.00 0.00 0.00; N -0.89 0.00 -1.84; N 2.16 0.00 -1.22; Ta 0.83 -1.65 -2.02; Ta 0.83 1.65 -2.02; Ta -2.53 -1.66 -2.00; Ta -2.53 1.66 -2.00; N -0.82 -3.15 -1.90; N -0.82 3.15 -1.90; Ta -1.03 0.00 -4.06"}, "other site 1": {"energy_over_the_lowest_site_eV": 0.037, "nearest_neighbours_A": "1 N at 2.04, 1 N at 2.14, 1 Ta at 2.70, 1 Ta at 2.76", "height_over_the_clean_slab's_outermost_atom_A": 1.73, "most_displaced_atom_of_the_slab": "N, by 1.14 Å, with its neighbours 1 Ta at 2.00, 1 Hf at 2.04, 1 Ta at 2.34, 1 Ta at 2.40 Å", "adatom's_Bader_charge_e": 1.03, "adatom's_Hirshfeld_moment_muB": 0.0, "change_in_the_work_function_eV": -0.26, "atoms_around_the_adatom_A": "Hf 0.00 0.00 0.00; N -0.63 -1.71 -0.92; N 0.00 1.73 -1.27; Ta -1.66 0.08 -2.12; Ta 1.57 0.30 -2.25; Ta 1.16 -2.66 -2.09; N 3.01 -1.36 -2.10; Ta -1.68 -2.89 -2.15; N 3.07 1.82 -1.99; Ta 1.35 3.23 -2.17; Ta -1.50 3.19 -2.17; N -3.19 1.70 -2.03; N -3.31 -1.37 -2.09"}, "other site 2": {"energy_over_the_lowest_site_eV": 0.038, "nearest_neighbours_A": "1 N at 2.04, 1 N at 2.14, 1 Ta at 2.70, 1 Ta at 2.76", "height_over_the_clean_slab's_outermost_atom_A": 1.74, "most_displaced_atom_of_the_slab": "N, by 1.04 Å, with its neighbours 1 Ta at 2.00, 1 Hf at 2.04, 1 Ta at 2.35, 1 Ta at 2.39 Å", "adatom's_Bader_charge_e": 1.03, "adatom's_Hirshfeld_moment_muB": 0.0, "change_in_the_work_function_eV": -0.26, "atoms_around_the_adatom_A": "Hf 0.00 0.00 0.00; N 0.63 -1.71 -0.92; N 0.00 1.73 -1.27; Ta 1.66 0.09 -2.12; Ta -1.57 0.30 -2.25; Ta -1.16 -2.67 -2.10; N -3.01 -1.36 -2.11; Ta 1.68 -2.89 -2.15; N -3.07 1.82 -1.99; Ta -1.34 3.22 -2.18; Ta 1.50 3.18 -2.18; N 3.31 -1.37 -2.10; N 3.19 1.70 -2.03"}, "rearranged structure": {"energy_over_the_lowest_site_eV": -0.505, "nearest_neighbours_A": "1 N at 1.94, 2 Ta at 2.82, 1 N at 3.13, 1 Ta at 3.23, 1 Ta at 3.24", "height_over_the_clean_slab's_outermost_atom_A": 1.64, "most_displaced_atom_of_the_slab": "N, by 1.74 Å, with its neighbours 1 Hf at 1.94, 2 Ta at 2.06 Å", "adatom's_Bader_charge_e": 0.88, "adatom's_Hirshfeld_moment_muB": 0.0, "change_in_the_work_function_eV": -0.13, "atoms_around_the_adatom_A": "Hf 0.00 0.00 0.00; N -1.87 0.00 -0.52; Ta 0.90 1.64 -2.10; Ta 0.90 -1.65 -2.10; N 2.46 0.00 -1.94; Ta -2.14 1.46 -1.94; Ta -2.14 -1.46 -1.94; N -0.73 -3.13 -1.84; N -0.73 3.13 -1.84; Ta -0.80 0.00 -4.03"}}, "in_the_other_searches": {"r²SCAN+rVV10": {"lowest site": {"nearest_neighbours_A": "1 N at 2.10, 1 N at 2.17, 1 Ta at 2.73, 1 Ta at 2.76, 1 Ta at 3.04, 1 Ta at 3.05", "size_of_the_adatom's_moment_muB": 0.06}, "saddle of the easiest hop": {"nearest_neighbours_A": "1 N at 1.94, 1 Ta at 2.78, 1 Ta at 2.80, 1 Ta at 3.16", "size_of_the_adatom's_moment_muB": 0.01}}, "RPBE": {"lowest site": {"nearest_neighbours_A": "1 N at 2.11, 1 N at 2.12, 1 Ta at 2.79, 1 Ta at 2.80, 1 Ta at 3.13, 1 Ta at 3.16", "size_of_the_adatom's_moment_muB": 0.0}, "saddle of the easiest hop": {"nearest_neighbours_A": "1 N at 1.96, 1 Ta at 2.80, 1 Ta at 2.84, 1 Ta at 3.05", "size_of_the_adatom's_moment_muB": 0.0}}}, "clean_surface": {"work_function_eV": {"rev-vdW-DF2": 3.69, "r²SCAN+rVV10": 3.33, "RPBE": 3.24}, "top_layer's_d_band_centre_from_the_Fermi_level_eV": {"rev-vdW-DF2": {"Ta": 0.46}}, "largest_Hirshfeld_moment_of_an_atom_muB": {"rev-vdW-DF2": 0.0, "r²SCAN+rVV10": 0.34, "RPBE": 0.0}}, "free_atom": {"moment_muB": {"rev-vdW-DF2": 2.0, "r²SCAN+rVV10": 2.0, "RPBE": 2.0}}, "notes_on_the_results": {"doubts": ["A structure from another search, in which atoms of this thin slab's middle layer have come off the held one, lies 0.71 eV lower in rev-vdW-DF2. It isn't counted as a site.", "The search in rev-vdW-DF2, r²SCAN+rVV10 and RPBE ended with a site or path that DFT hadn't converged and that might change a barrier.", "The search in r²SCAN+rVV10 and RPBE stopped at its limit of paths or time, with rival routes untraced, so a barrier may be too high, and the direction that is called the easiest is only the easiest that was found.", "rev-vdW-DF2 converged on a lower minimum than the one given, which the search's last paths don't include, so it may have missed a lower site.", "The search met a structure in which the atom has gone beneath the surface, or displaced or reacted with its atoms, and which is 0.51 eV lower in rev-vdW-DF2 and 0.11 eV lower in RPBE. So any barriers are those of a metastable adatom, and the barrier to that structure, which wasn't calculated, may be lower.", "In rev-vdW-DF2 and RPBE a path between sites that is lower than the hop leads down into a rearranged structure, on the corrected potential. It wasn't counted as a hop, so the atom may well sink or react before it hops, and no rates are given.", "The clean slab is magnetic in r²SCAN+rVV10 (up to 0.34 μB on an atom), but not in rev-vdW-DF2 and RPBE. That magnetism may be an error of the functional, which its values then carry."]}, "run_times": ["r²SCAN+rVV10 relaxation of a clean slab (96 atoms): 7,028 s on 16 vCPUs (AMD EPYC).", "rev-vdW-DF2 relaxation of a clean slab, 2 runs (96 atoms): 578 to 790 s each on 16 vCPUs (AMD EPYC).", "search for sites and paths on the learned potential PET-MAD-S v1.6.0 (97 atoms): 1,465 s on 8 vCPUs (AMD EPYC).", "rev-vdW-DF2 single points that steer the search in the DFT code, 23 runs (97 atoms): 294 to 821 s each on 16 vCPUs (AMD EPYC, AMD EPYC 9755, Intel Xeon, Intel Xeon 6975P-C, Intel Xeon Platinum 8488C).", "search for sites and paths on the learned potential PET-OMat-S v1.0.0, corrected to the DFT points so far, 39 runs (97 atoms): 484 to 13,454 s each on 16 vCPUs (AMD EPYC, Intel Xeon).", "rev-vdW-DF2 points that settle a minimum, and its search for lower states, in the DFT code, 6 runs (97 atoms): 805 to 2,036 s each on 16 vCPUs (AMD EPYC, Intel Xeon).", "rev-vdW-DF2 points that settle a saddle, and its search for lower states, in the DFT code, 11 runs (97 atoms): 591 to 3,768 s each on 16 vCPUs (AMD EPYC, Intel Xeon).", "rev-vdW-DF2 points that settle a minimum, and its search for lower states, in the DFT code, 21 runs (97 atoms): 55 to 105 s each on one H100.", "rev-vdW-DF2 single points that steer the search in the DFT code, 3 runs (97 atoms): 11 to 16 s each on one H100.", "rev-vdW-DF2 points that settle a saddle, and its search for lower states, in the DFT code, 7 runs (97 atoms): 63 to 202 s each on one H100.", "rev-vdW-DF2 single point of a clean slab, with the search for lower states, in the DFT code (96 atoms): 542 s on 16 vCPUs (AMD EPYC).", "rev-vdW-DF2 states of a free atom in the DFT code (1 atoms): 42 s on 8 vCPUs (AMD EPYC).", "rev-vdW-DF2 single points for the adatom's vibrations in the DFT code, 2 runs (97 atoms): 34 to 77 s each on one H100.", "r²SCAN+rVV10 single point of a clean slab, with the search for lower states, in the DFT code (96 atoms): 89 s on one H100.", "r²SCAN+rVV10 states of a free atom in the DFT code (1 atoms): 101 s on 8 vCPUs (AMD EPYC).", "r²SCAN+rVV10 points that settle a saddle, and its search for lower states, in the DFT code, 43 runs (97 atoms): 117 to 571 s each on one H100.", "r²SCAN+rVV10 points that settle a minimum, and its search for lower states, in the DFT code, 11 runs (97 atoms): 175 to 384 s each on one H100.", "r²SCAN+rVV10 single points that steer the search in the DFT code, 105 runs (97 atoms): 43 to 213 s each on one H100.", "RPBE relaxation of a clean slab, 2 runs (96 atoms): 728 to 980 s each on 16 vCPUs (AMD EPYC).", "RPBE single point of a clean slab, with the search for lower states, in the DFT code (96 atoms): 894 s on 16 vCPUs (AMD EPYC).", "RPBE states of a free atom in the DFT code (1 atoms): 24 s on 8 vCPUs (AMD EPYC).", "RPBE points that settle a saddle, and its search for lower states, in the DFT code, 32 runs (97 atoms): 41 to 381 s each on one H100.", "RPBE points that settle a minimum, and its search for lower states, in the DFT code, 10 runs (97 atoms): 71 to 252 s each on one H100.", "RPBE single points that steer the search in the DFT code, 45 runs (97 atoms): 12 to 39 s each on one H100."]}